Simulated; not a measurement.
{"formula": "Pt2MnIn", "space_group": "I4/mmm", "property": "magnetocrystalline anisotropy and orbital moments", "method": {"name": "r²SCAN with spin–orbit coupling, in the projected form, by second variation, summed by tetrahedra", "program": "dft", "known_error": "On 20 ferromagnetic metals in our tests, given their measured structures and orders, it had the measured easy direction for 16 and the anisotropy constant within a factor of two for 10, but another order can reverse its sign. r²SCAN has no unique form for spins that can tilt. On 60 random magnets with small cells, in the DFT code but with smearing, older PAW data and coarser k-meshes, the spin–orbit part in its multicollinear form, which we trust less, differed from the projected form's by a median of 21%, and had the other sign for 6. In the projected form, second variation came within 10% of self-consistent runs for 56 of the 58 of those that had both."}, "notes": ["With so heavy an element, second variation can be a third off a self-consistent result.", "The anisotropy is for 0 K, and includes the dipolar energy. We haven't tested the orbital moments against measurements.", "The remaining notes are on the crystal's structure and ground state.", "r²SCAN can give a metal moments that are too large, or that the real one lacks, and can choose the wrong order."], "values": {"anisotropy_constant_MJ_per_m3": -3.25, "anisotropy_energy_meV_per_magnetic_atom": -1.3, "easy_plane_at_right_angles_to": "c", "direction_is_clear_of_the_k_point_error": true, "field_that_turns_it_out_of_the_plane_T": 10, "spin_magnetisation_T": 0.79, "orbital_moments_μB": {"spins along c": {"Pt": 0.038, "Mn": 0.037}, "spins along a": {"Pt": 0.024, "Mn": 0.024}}}, "structure": {"cell": {"a": 4.126, "c": 7.572}, "sites": [["Pt", "4d", 0, 0.5, 0.25], ["Mn", "2a", 0, 0, 0], ["In", "2b", 0, 0, 0.5]], "relaxed_in": "r²SCAN", "starting_structure": "a calculated one from the Alexandria database"}, "ground_state": {"method": "r²SCAN", "program": "dft", "energy_above_hull_meV_per_atom": 58, "magnetic_order": "ferromagnetic"}, "notes_on_the_results": {"notes": ["Spin–orbit coupling is added to the collinear state by second variation. In r²SCAN the spin moments within atomic spheres are Pt 0.16, Mn 4.11, In −0.03 μB.", "The spins lie in the plane at right angles to c. Along c they cost 1.31 meV per magnetic atom more, so K = −3.25 MJ/m³, to within about 0.14 from the k-points and how they are summed.", "In meV per magnetic atom, the energy along a less that along c is made of −1.28 from spin–orbit coupling in second variation with smearing, −0.03 from removing the smearing and +0.00 from the dipolar fields between the atoms (without a sample's shape). Half the change in each element's spin–orbit energy is Pt −1.11, Mn −0.07, In −0.13. That splits what two elements cause together equally between them, and would add up to the first part if second order were exact.", "Orbital moments are means over a site's atoms, projected on orthogonalised (Löwdin) atomic orbitals, in second variation, and positive where parallel to the atom's spin.", "As a magnet it has no easy axis, and so no magnetic hardness.", "The dipolar part is summed over the spin density of the run without spin–orbit coupling. It leaves out each atom's field on itself, taking an atom to be all the points that lie nearest to it.", "In its projected form, r²SCAN sees the spin density only along the direction that is being tested, so a tilt of the spins away from that direction has no exchange field.", "The finest k-mesh has 16,200 points. The directions' energies are summed on it by tetrahedra, which have no smearing but converge more slowly with the k-mesh. The density, the spin and orbital moments and the elements' shares have a Gaussian smearing of 0.1 eV. The PAW data and the cutoff, of 627 eV, are the defaults of the DFT code."]}, "run_times": {"this_property": ["r²SCAN single point (4 atoms, 600 k-points, spin-polarised): 14 s on 4 vCPUs (Intel Xeon).", "NumPy and SciPy, dipolar sum over the spin density: 2 s on 4 vCPUs (Intel Xeon).", "r²SCAN single point with force-theorem magnetic anisotropy, continued from the converged state, 2 runs (4 atoms, 600 k-points, spin-polarised): 98 s (4,800-point k-mesh for the non-self-consistent bands) and 3.2 min (16,200-point k-mesh for the non-self-consistent bands) on 4 vCPUs (Intel Xeon).", "Together these used 20 vCPU-minutes."]}}